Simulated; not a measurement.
{"about": "The threshold displacement energy is the least kinetic energy that one atom of a crystal has to be given for a defect to be left behind. It decides which ions and electrons damage the crystal in plasma etching, ion implantation and electron microscopy, and it depends strongly on the direction of the kick.", "case": "O, bonded to 2 Ga and 2 Zn, in InGaZnO4 (layered, Ga/Zn-ordered structure), kicked in one direction (random direction 5, along [0.39 −1 −0.17], 62° from pointing at a bonded neighbour)", "series": ["Displacing O, bonded to 2 Ga and 2 Zn, in InGaZnO4 (layered, Ga/Zn-ordered structure), as the kick's direction (indexed in axes of about 5.8, 3.3 and 8.6 Å) changes", "Displacing an atom Q, bonded to 2 X and 2 Z, in crystals AXZQ4 of the layered, Ga/Zn-ordered structure, with the kick's direction fixed (random direction 5, along [0.39 −1 −0.17], 62° from pointing at a bonded neighbour), as the crystal changes"], "method": "Born–Oppenheimer molecular dynamics in r²SCAN, in VASP (plane waves to 400 eV, the PAW files In_d_GW, Ga_d_GW, Zn_GW, O_GW_new, the Γ point alone, no spin, and Gaussian smearing of 0.1 eV), in a cell of 182 atoms at the lattice constants of r²SCAN. One atom of the relaxed crystal is given the kick, and our own velocity Verlet integrator moves the atoms on VASP's forces. Friction on the half of the atoms that lie farthest from the kick stands in for the rest of the crystal. A trajectory ends once every atom is back on a site of its own element, though not necessarily its first one, or once the damage has stopped changing. What is left is then relaxed, and counts as damage if an atom is still out of place and the cell lies over 0.5 eV above the perfect one. The kick is raised in strides of 20%, or more while no atom gets far, and the first stride that leaves damage is halved. Where an atom first went over 1.8 bonds and came back, at under two thirds of the threshold, the kicks 9.5% on either side are tried too. This ordered crystal stands in for the films in chips, which are mostly amorphous.", "limits": "The nuclei are classical and start at rest, with no thermal or zero-point motion, which would blur the threshold. The electrons stay in their lowest state without spin, so excited states and doping play no part. The cell as a whole is neutral, though a vacancy and an interstitial in it can take opposite charges. Damage counts as lasting if it's still there at the end, however small the barrier to its healing, so much of it may not survive at room temperature. A stronger kick doesn't always leave more damage, and a narrow window of damage can be missed between the kicks that were tried, or below them.", "tests_of_the_method": "The cell's size, the friction and the rules for ending a trajectory were tested without DFT, on 180 thresholds in eight classical models of Si, diamond, SiC, GaN, CdTe, quartz and MgO, against longer runs in cells of about 4,000 atoms with no friction, and with the damage relaxed in both. Of the thresholds for any damage, 60% were the same and 86% within 20%, but 8% differed by over a factor of 1.5, and those for a vacancy and an interstitial did about as well. In the same models a search in steps of 9.5% found a lower window of damage in a tenth of the cases, a median 30% lower. The PAW files' errors at short range are from two free atoms' energy in r²SCAN, in VASP at 400 eV, less that with all electrons, in PySCF. Of 24 relaxed vacancy–interstitial pairs that were drawn at random (in Al2O3, AlN, GaAs, Ge, MgO, Si3N4, SiC, SiGe, SiO2), and run for 0.5 ps at about 250 K, 24 lasted. ", "lab_check": "In oxides this method missed its check against measurements. It sets r²SCAN's least threshold for a vacancy and an interstitial, over 10 to 16 directions, against one study's least threshold for each atom, as measured by irradiation with electrons: Al in Al2O3, 16.4 against 18 eV (−9%, Radiation Effects 74, 181 (1983)); O in Al2O3, 21.6 against 76 eV (−72%, Radiation Effects 74, 181 (1983)); O in MgO, 19.7 against 49 eV (−60%, J. Chem. Phys. 90, 807 (1989)). Other measurements for O in Al2O3 run from 40 to 90 eV. The median error is 60%, against a pass mark of 25%. Of the 3 pairs whose measured values differ by a factor of 1.5 or more, 3 are in the right order, against a mark of 80%, and the error in their log ratios is 81% of those ratios' size, against a mark of 50%. That is 3 of the 6 atoms that were planned, and the rest were left out for their cost and their little use in chips. Our damage may be among any element and has to last only a picosecond or less, whereas a measurement is put down to one element, and sees only defects that last far longer. The cause of the miss isn't known. These lowest pairs were each run for 0.5 ps at about 280 K and at 890 K. That of O in Al2O3 healed in one of its two runs, but the next lowest, at 23.7 eV, lasted, as did the other two.", "crystal_in_r²SCAN": {"name": "InGaZnO4 (layered, Ga/Zn-ordered structure)", "axes_in_which_directions_are_indexed_Å": {"a": [5.763, 0.0, 0.001], "b": [0.0, 3.3, 0.0], "c": [0.002, 0.0, 8.599]}, "volume_per_atom_Å³": 11.68, "masses_Da": {"In": 114.82, "Ga": 69.72, "Zn": 65.38, "O": 16.0}, "shortest_distance_between_the_supercell's_images_Å": 13.2, "the_struck_atom's_bonds_Å": {"Ga": [1.88, 2.16], "Zn": [1.97, 1.98]}, "the_struck_atom's_Bader_charge": -1.29, "mean_Bader_charges": {"In": 1.94, "Ga": 1.92, "Zn": 1.32, "O": -1.29}}, "direction": {"name": "random direction 5, along [0.39 −1 −0.17], 62° from pointing at a bonded neighbour", "unit_vector": [0.53, -0.772, -0.35], "atoms_near_its_line": [{"element": "Ga", "ahead_Å": 0.88, "aside_Å": 1.66}, {"element": "O", "ahead_Å": 2.71, "aside_Å": 1.76}, {"element": "Ga", "ahead_Å": 3.42, "aside_Å": 1.65}, {"element": "Zn", "ahead_Å": 3.58, "aside_Å": 1.76}, {"element": "O", "ahead_Å": 4.18, "aside_Å": 0.54}]}, "threshold_displacement_energy_in_r²SCAN": {"for_any_lasting_damage": {"eV": 13.7, "between_eV": [13.1, 14.3]}, "for_a_vacancy_and_an_interstitial": {"eV": 13.7, "between_eV": [13.1, 14.3]}, "about": "Each is the middle of the two kicks that it lies between. The second needs an empty site: one that is left over when as many sites as possible are each given an atom of their own, within 0.8 of their shortest bond, or 0.65 for an atom of another element that has a nearer site. The second is usually sought up to three times the first, or 153 eV. The first also counts switched bonds and swapped atoms, if they cost over 0.5 eV. Either counts damage among any of the crystal's elements, and not only the struck one."}, "kicks_tried_in_r²SCAN": [{"kick_eV": 11.9, "outcome": "no damage: the crystal healed", "farthest_move_of_the_struck_atom_Å": 2.46, "most_kinetic_energy_of_another_atom_eV": 0.8, "fs": 102, "steps": 54, "drift_in_energy_as_percent_of_the_kick": 0.8}, {"kick_eV": 13.1, "outcome": "no damage: the crystal healed", "farthest_move_of_the_struck_atom_Å": 2.68, "most_kinetic_energy_of_another_atom_eV": 0.6, "fs": 121, "steps": 58, "drift_in_energy_as_percent_of_the_kick": -0.8}, {"kick_eV": 14.3, "outcome": "damage (empty sites: 1 O; atoms between sites or sharing one: 2 O)", "farthest_move_of_the_struck_atom_Å": 4.03, "most_kinetic_energy_of_another_atom_eV": 0.9, "stored_energy_eV": 6.19, "fs": 459, "steps": 144, "drift_in_energy_as_percent_of_the_kick": -5.0}], "course_of_the_weakest_damaging_kick_in_r²SCAN": {"kick_eV": 14.3, "columns": ["fs", "the struck atom's distance from its site, Å", "its kinetic energy, eV", "the cell's potential energy, eV"], "rows": [[2.57, 0.34, 13.67, 0.64], [4.29, 0.55, 12.87, 1.44], [6.03, 0.77, 12.01, 2.26], [8.74, 1.08, 10.76, 3.37], [12.58, 1.5, 8.74, 4.99], [19.1, 2.08, 4.95, 7.88], [27.69, 2.6, 1.72, 10.75], [42.12, 2.94, 0.49, 9.9], [62.43, 3.11, 0.26, 10.17], [95.45, 3.78, 0.03, 10.26], [140.16, 3.92, 0.11, 10.18], [207.65, 3.58, 0.06, 9.82], [312.65, 3.56, 0.04, 9.23]], "highest_potential_energy": {"eV": 11.36, "as_percent_of_the_kick": 79, "fs": 106.4, "the_struck_atom's_distance_from_its_site_Å": 3.84}, "most_kinetic_energy_of_another_atom": {"element": "O", "eV": 0.94, "fs": 52.4}, "closest_approaches_Å": {"Ga–Ga": 2.98, "Ga–In": 3.29, "Ga–O": 1.68, "Ga–Zn": 2.69, "In–In": 3.18, "In–O": 1.95, "In–Zn": 3.28, "O–O": 1.33, "O–Zn": 1.64, "Zn–Zn": 2.68}, "error_of_the_PAW_files_for_two_free_atoms_that_close_as_percent_of_the_kick": {"Ga–O": 0.8, "In–O": 0.2, "O–O": 0.2, "O–Zn": 0.5}}, "what_it_leaves_in_r²SCAN": {"kick_eV": 14.3, "the_struck_atom_ends": "sharing a site of O with an atom of O, 3.9 Å from its start", "empty_sites": [{"element": "O", "from_the_struck_atom's_site_Å": 0.0}], "atoms_out_of_place": 2, "those_atoms": [{"atom": "the struck O (number 6)", "moved_Å": 3.94, "nearest_site": "O", "from_that_site_Å": 0.54, "from_the_nearest_empty_site_or_its_periodic_image_Å": 3.94, "shares_that_site_with_number": 133, "neighbours_Å": [["O", 1.44], ["Ga", 1.83], ["Ga", 1.99]]}, {"atom": "another O (number 133)", "moved_Å": 0.91, "nearest_site": "O", "from_that_site_Å": 0.91, "from_the_nearest_empty_site_or_its_periodic_image_Å": 4.81, "shares_that_site_with_number": 6, "neighbours_Å": [["O", 1.44], ["Zn", 1.95], ["Zn", 1.95]]}], "atoms_that_took_a_like_atom's_site": 0, "stored_energy_eV": 6.19, "stored_as_percent_of_the_kick": 43}, "energies_by_method": {"about": "Single points in VASP, without spin, on the r²SCAN structures from the kick of 14.3 eV, each less the perfect cell's energy in the same method. They show how far the methods agree on the energies behind the threshold, and aren't thresholds themselves.", "potential_energy_of_its_highest_frame": {"r²SCAN": {"eV": 11.36}, "PBEsol": {"eV": 9.89, "percent_over_r²SCAN": -13.0}, "RPBE": {"eV": 10.82, "percent_over_r²SCAN": -4.8}, "HSE06": {"eV": 11.82, "percent_over_r²SCAN": 4.0}, "with_other_settings": {"r²SCAN on four k-points": {"eV": 12.56, "percent_over_r²SCAN": 10.5}}, "the_methods_agree_on_its_sign": true}, "energy_stored_in_the_relaxed_damage": {"r²SCAN": {"eV": 6.19}, "PBEsol": {"eV": 5.5, "percent_over_r²SCAN": -11.2}, "RPBE": {"eV": 5.72, "percent_over_r²SCAN": -7.6}, "HSE06": {"eV": 6.32, "percent_over_r²SCAN": 2.1}, "with_other_settings": {"r²SCAN on four k-points": {"eV": 6.47, "percent_over_r²SCAN": 4.5}}, "the_methods_agree_on_its_sign": true}, "spin": "In r²SCAN, a start from parallel moments on the atoms around the damage finds no lower state with spin."}, "projectiles_from_r²SCAN's_threshold_for_any_damage": {"about": "The least energy with which each could hand a free atom of this element 13.7 eV, in one head-on collision. These aren't a real ion's thresholds: it loses energy on its way in and pushes on several atoms at once, but in a compound can hand on more by way of another element's atom.", "ions_eV": {"H": 61.4, "He": 21.4, "B": 14.2, "F": 13.8, "Ar": 16.8, "As": 23.6, "Xe": 35.4}, "electron_keV": 91.7}, "doubts": ["Some of these results are doubtful; see the notes after them."], "structures": {"about": "Lengths are in Å, positions are Cartesian, and atoms are counted from 0.", "primitive_cell": {"symbols": ["In", "In", "Ga", "Ga", "Zn", "Zn", "O", "O", "O", "O", "O", "O", "O", "O"], "cell": [[5.7629, 0.0, 0.0012], [0.0, 3.3002, 0.0], [-2.0026, 0.0, 8.5986]], "positions": [[1.8802, 1.6501, 4.2999], [4.7616, 0.0, 4.3005], [-0.0501, 1.6501, 7.3654], [3.8104, 1.6501, 1.2344], [2.8194, 0.0, 7.2937], [0.9409, 0.0, 1.3061], [1.958, 1.6501, 0.9223], [1.8024, 1.6501, 7.6775], [3.8109, 1.6501, 3.1772], [-0.0506, 1.6501, 5.4226], [4.7297, 0.0, 1.0303], [-0.9694, 0.0, 7.5695], [0.902, 0.0, 3.2909], [2.8583, 0.0, 5.3089]]}, "struck_atom_of_the_primitive_cell": 6, "supercell_in_primitive_vectors": [[-2, -1, -1], [1, -2, -1], [1, -3, 1]], "struck_atom_of_the_supercell": {"number": 6, "starts_at": [-1.802, -8.25, -7.673]}, "supercell_after_the_kick_of_14.3_eV": {"symbols": ["In", "In", "Ga", "Ga", "Zn", "Zn", "O", "O", "O", "O", "O", "O", "O", "O", "In", "In", "Ga", "Ga", "Zn", "Zn", "O", "O", "O", "O", "O", "O", "O", "O", "In", "In", "Ga", "Ga", "Zn", "Zn", "O", "O", "O", "O", "O", "O", "O", "O", "In", "In", "Ga", "Ga", "Zn", "Zn", "O", "O", "O", "O", "O", "O", "O", "O", "In", "In", "Ga", "Ga", "Zn", "Zn", "O", "O", "O", "O", "O", "O", "O", "O", "In", "In", "Ga", "Ga", "Zn", "Zn", "O", "O", "O", "O", "O", "O", "O", "O", "In", "In", "Ga", "Ga", "Zn", "Zn", "O", "O", "O", "O", "O", "O", "O", "O", "In", "In", "Ga", "Ga", "Zn", "Zn", "O", "O", "O", "O", "O", "O", "O", "O", "In", "In", "Ga", "Ga", "Zn", "Zn", "O", "O", "O", "O", "O", "O", "O", "O", "In", "In", "Ga", "Ga", "Zn", "Zn", "O", "O", "O", "O", "O", "O", "O", "O", "In", "In", "Ga", "Ga", "Zn", "Zn", "O", "O", "O", "O", "O", "O", "O", "O", "In", "In", "Ga", "Ga", "Zn", "Zn", "O", "O", "O", "O", "O", "O", "O", "O", "In", "In", "Ga", "Ga", "Zn", "Zn", "O", "O", "O", "O", "O", "O", "O", "O"], "cell": [[-9.5233, -3.3002, -8.601], [7.7656, -6.6004, -8.5974], [3.7603, -9.9006, 8.5998]], "positions": [[-1.87, -8.25, -4.22], [1.01, -9.9, -4.26], [-3.77, -8.28, -1.23], [-0.14, -8.27, -7.33], [-0.91, -9.91, -1.28], [-2.75, -9.72, -7.28], [-0.41, -11.59, -9.23], [-1.93, -8.26, -0.94], [0.03, -8.26, -5.38], [-3.81, -8.26, -3.17], [0.91, -9.88, -7.59], [-4.73, -9.91, -1.02], [-2.85, -9.85, -5.29], [-0.9, -9.93, -3.26], [-1.88, -4.96, -4.3], [1.0, -6.6, -4.29], [-3.83, -4.94, -1.25], [0.04, -4.98, -7.35], [-0.94, -6.58, -1.29], [-2.69, -6.82, -7.32], [-1.81, -5.04, -7.68], [-1.97, -4.93, -0.92], [0.05, -4.96, -5.41], [-3.82, -4.95, -3.19], [0.92, -6.65, -7.58], [-4.65, -6.63, -1.01], [-2.81, -6.63, -5.33], [-0.9, -6.58, -3.27], [3.88, -14.85, -4.3], [6.77, -16.49, -4.28], [1.95, -14.89, -1.23], [5.83, -14.85, -7.36], [4.78, -16.52, -1.3], [2.94, -16.49, -7.35], [3.98, -14.85, -7.67], [3.8, -14.85, -0.94], [5.82, -14.85, -5.42], [1.94, -14.9, -3.17], [6.76, -16.49, -7.6], [1.07, -16.59, -0.97], [2.9, -16.47, -5.36], [4.84, -16.52, -3.31], [3.88, -11.55, -4.33], [6.76, -13.19, -4.29], [1.95, -11.58, -1.23], [5.8, -11.54, -7.39], [4.81, -13.2, -1.31], [2.94, -13.2, -7.31], [3.94, -11.53, -7.67], [3.79, -11.57, -0.91], [5.81, -11.55, -5.44], [1.96, -11.57, -3.17], [6.73, -13.19, -7.58], [1.04, -13.24, -1.03], [2.89, -13.21, -5.31], [4.85, -13.2, -3.3], [1.89, -11.55, 4.29], [4.76, -13.2, 4.31], [-0.02, -11.52, 7.36], [3.8, -11.57, 1.25], [2.81, -13.19, 7.3], [0.96, -13.27, 1.29], [1.95, -11.59, 0.94], [1.82, -11.53, 7.68], [3.81, -11.56, 3.19], [-0.03, -11.54, 5.42], [4.71, -13.22, 1.04], [-0.91, -13.16, 7.56], [0.93, -13.21, 3.28], [2.85, -13.2, 5.31], [3.87, -8.25, -4.3], [6.75, -9.9, -4.32], [1.96, -8.25, -1.21], [5.81, -8.24, -7.39], [4.75, -9.92, -1.32], [2.89, -9.89, -7.3], [3.95, -8.24, -7.67], [3.82, -8.23, -0.93], [5.79, -8.27, -5.45], [1.96, -8.24, -3.15], [6.74, -9.89, -7.57], [1.06, -9.92, -1.03], [2.89, -9.9, -5.3], [4.85, -9.9, -3.31], [1.88, -8.25, 4.29], [4.76, -9.9, 4.31], [-0.08, -8.25, 7.37], [3.84, -8.24, 1.24], [2.84, -9.89, 7.28], [0.96, -9.92, 1.32], [1.98, -8.26, 0.93], [1.78, -8.26, 7.68], [3.82, -8.25, 3.18], [-0.05, -8.24, 5.43], [4.7, -9.91, 1.04], [-1.0, -9.9, 7.55], [0.91, -9.89, 3.3], [2.86, -9.89, 5.31], [3.88, -4.95, -4.29], [6.75, -6.61, -4.44], [1.93, -4.94, -1.23], [5.79, -4.94, -7.41], [4.76, -6.55, -1.32], [2.9, -6.62, -7.29], [3.92, -4.96, -7.69], [3.78, -4.91, -0.93], [5.78, -4.94, -5.47], [1.95, -4.95, -3.17], [6.74, -6.59, -7.54], [1.04, -6.6, -1.01], [2.9, -6.6, -5.3], [4.89, -6.6, -3.3], [1.88, -4.96, 4.23], [4.77, -6.6, 4.3], [-0.07, -4.93, 7.37], [3.83, -4.94, 1.21], [2.81, -6.62, 7.27], [0.95, -6.6, 1.28], [1.96, -4.94, 0.94], [1.79, -4.95, 7.66], [3.83, -4.98, 3.14], [-0.05, -4.93, 5.43], [4.76, -6.59, 1.01], [-0.98, -6.58, 7.56], [0.89, -6.6, 3.28], [2.85, -6.6, 5.29], [1.92, -1.64, 4.44], [4.79, -3.32, 4.23], [-0.35, -1.61, 7.3], [3.85, -1.67, 1.25], [2.97, -3.5, 7.21], [0.95, -3.29, 1.33], [2.0, -1.67, 0.9], [2.43, -1.63, 7.01], [3.82, -1.65, 3.18], [-0.12, -1.6, 5.43], [4.8, -3.31, 1.03], [-1.06, -3.3, 7.59], [0.9, -3.25, 3.32], [2.92, -3.41, 5.22], [1.91, 1.67, 4.13], [4.79, 0.01, 4.25], [-0.08, 1.65, 7.09], [3.84, 1.64, 1.19], [2.94, 0.24, 7.23], [0.97, -0.03, 1.29], [1.97, 1.64, 0.95], [1.67, 1.65, 7.69], [3.86, 1.69, 3.12], [-0.06, 1.64, 5.26], [4.75, -0.02, 1.02], [-1.02, 0.12, 7.66], [0.93, -0.06, 3.27], [2.9, 0.14, 5.22], [7.64, -11.55, 4.33], [10.5, -13.18, 4.19], [5.73, -11.57, 7.38], [9.57, -11.51, 1.2], [8.6, -13.19, 7.29], [6.69, -13.19, 1.32], [7.7, -11.53, 0.9], [7.59, -11.56, 7.66], [9.55, -11.52, 3.15], [5.71, -11.56, 5.44], [10.47, -13.18, 1.03], [4.78, -13.2, 7.57], [6.67, -13.2, 3.3], [8.65, -13.21, 5.3], [7.64, -8.25, 4.28], [10.53, -9.91, 4.32], [5.72, -8.26, 7.36], [9.5, -8.22, 1.32], [8.59, -9.91, 7.29], [6.67, -9.89, 1.33], [7.6, -8.19, 1.12], [7.57, -8.26, 7.68], [9.58, -8.25, 3.23], [5.72, -8.25, 5.43], [10.48, -9.86, 1.02], [4.8, -9.91, 7.58], [6.65, -9.92, 3.32], [8.62, -9.9, 5.31]]}}, "notes_on_the_results": {"doubts": ["At 14.3 eV the total energy drifted by -0.7 eV, or 5% of the kick.", "On four k-points, r²SCAN's highest potential energy after the kick of 14.3 eV moves by +1.2 eV (11%), so the thresholds may depend on the k-points and the cell's size. "]}, "run_times": ["r²SCAN relaxation of the crystal's own cell in VASP (14 atoms): 1,549 s on 16 vCPUs (Intel Xeon).", "r²SCAN relaxation in VASP (182 atoms): 1,929 s on 32 vCPUs (Intel Xeon).", "a leg of a r²SCAN trajectory in VASP, 7 runs (182 atoms): 794 to 7,321 s each on 32 vCPUs (AMD EPYC).", "r²SCAN relaxation after a trajectory, in VASP (182 atoms): 3,900 s on 32 vCPUs (AMD EPYC).", "single points in VASP (r²SCAN, PBEsol, RPBE), 3 runs (182 atoms): 836 to 1,010 s each on 32 vCPUs (AMD EPYC, Intel Xeon).", "single point in VASP (r²SCAN), 4 runs (182 atoms): 787 to 3,321 s each on 32 vCPUs (AMD EPYC).", "single points in VASP (r²SCAN, HSE06), 3 runs (182 atoms): 5,706 to 10,415 s each on 32 vCPUs (AMD EPYC, Intel Xeon).", "r²SCAN single point in VASP, with Bader's charges by critic2 (182 atoms): 679 s on 32 vCPUs (Intel Xeon)."]}